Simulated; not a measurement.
{"formula": "Pt6ZnAl", "space_group": "P4/mmm", "property": "plasma frequency and Fermi velocity", "method": {"name": "r²SCAN", "program": "The DFT code and BoltzTraP2 26.3.1", "known_error": "In our tests on 28 metals, its plasma frequencies missed the measured ones by 13% in the median and were mostly too high, most of all in the magnets Fe and FeSn, at 1.7 and 2.6 times the measured."}, "notes": ["BoltzTraP2 interpolated the bands from 175 irreducible k-points. The sums over the Fermi surface are at 300 K, without spin–orbit coupling. The plasma frequency is Drude's, unscreened. All electrons are taken to have one mean free path λ, which isn't calculated. Correlations that make electrons heavier are left out."], "values": {"plasma_frequency_eV": 5.65, "rms_fermi_velocity_1e5_m_per_s": 4.91, "resistivity_times_mean_free_path_1e-16_ohm_m2": 8.32, "lowest_plasma_frequency_eV": 5.52, "highest_plasma_frequency_eV": 5.72, "resistivity_times_mean_free_path_along_best_axis_1e-16_ohm_m2": 8.05, "resistivity_times_mean_free_path_along_worst_axis_1e-16_ohm_m2": 8.9}, "structure": {"cell": {"a": 3.895, "c": 7.773}, "sites": [["Pt", "1a", 0, 0, 0], ["Pt", "1b", 0, 0, 0.5], ["Pt", "4i", 0, 0.5, 0.2528], ["Zn", "1c", 0.5, 0.5, 0], ["Al", "1d", 0.5, 0.5, 0.5]], "relaxed_in": "r²SCAN", "starting_structure": "a calculated one from the Alexandria database"}, "ground_state": {"method": "r²SCAN", "program": "dft", "energy_above_hull_meV_per_atom": 7, "magnetic_order": "none"}, "notes_on_the_results": {"notes": ["The plasma frequency is 5.72 eV in the ab plane and 5.52 along c, with a root mean square of 5.65. On their own k-mesh, these sums have 0.75 states per eV and atom at the Fermi level.", "The resistivity times λ is 8.05 × 10⁻¹⁶ Ω m² in the ab plane and 8.90 along c, with a harmonic mean of 8.32."]}, "run_times": {"this_property": ["r²SCAN single point with band energies, 2 runs (8 atoms, 384 k-points): 17 s (bands at 72 k-points) and 18 s (bands at 175 k-points) on 4 vCPUs (AMD EPYC).", "r²SCAN single point with band energies (8 atoms, 384 k-points, bands at 320 k-points): 14 s on 16 vCPUs (AMD EPYC).", "BoltzTraP2, band interpolation and Boltzmann transport, 2 runs (8 atoms, 8 bands): 8 s (175 irreducible k-points) and 9 s (72 irreducible k-points) on 4 vCPUs (AMD EPYC).", "Together these used 7.2 vCPU-minutes."]}}